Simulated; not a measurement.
{"formula": "MgMnSiO5", "space_group": "P-1", "property": "dielectric response", "method": {"name": "r²SCAN+U (U = 1.7 eV on Mn) finite displacements for the vibrations and the Born charges, by forces and Berry phases, and HSE06 perturbation theory for the electronic permittivity, at 0 K, in its magnetic order", "program": "dft", "known_error": "In our tests of this method on magnetic insulators in which HSE06 gave a value, most of them with a U, the electronic permittivity was typically 5% from the measured one (12 crystals, whose mean errors reached 10%), and the static one typically 7% (15, many measured at room temperature, whose mean errors reached 21%)."}, "notes": ["Perturbation theory here doesn't take r²SCAN with spin, so the electronic permittivity is HSE06's, on the same structure.", "The indices and the reflectance, at normal incidence, hold well below the gap and above the vibrations, and the polarisability is by Clausius and Mossotti's relation. A single permittivity is a mean over directions, and the single index and the reflectance follow from the mean electronic permittivity. The principal indices are listed lowest first, and the birefringence is their spread.", "Tensors have x along a and y in the plane of a and b, and a Born tensor is that of the atom at its site's listed position, with a row for each direction of the field. An element's sites are numbered in the structure's order.", "The listed frequencies are harmonic, at Γ and transverse, with each degenerate set given once. Stability away from Γ wasn't calculated.", "The remaining notes are on the crystal's structure and ground state.", "In our tests on oxides, the gap in r²SCAN with a U missed measured ones by 0.5 eV on average, and was about as often too wide as too narrow.", "r²SCAN+U can choose the wrong magnetic order, or give one to a crystal that really has none."], "structure": {"cell": {"a": 5.048, "b": 5.312, "c": 6.763, "alpha": 105.61, "beta": 101.21, "gamma": 108.28}, "sites": [["Mg", "2i", 0.3508, 0.7117, 0.2702], ["Mn", "1a", 0, 0, 0], ["Mn", "1b", 0, 0, 0.5], ["Si", "2i", 0.3086, 0.6789, 0.757], ["O", "2i", 0.025, 0.6493, 0.8448], ["O", "2i", 0.1036, 0.9348, 0.2507], ["O", "2i", 0.2979, 0.3715, 0.6154], ["O", "2i", 0.3019, 0.8677, 0.5982], ["O", "2i", 0.4007, 0.2081, 0.0375]], "relaxed_in": "r²SCAN+U (U = 1.7 eV on Mn)", "starting_structure": "a calculated one from the Alexandria database"}, "values": {"static_permittivity": 19.3, "electronic_permittivity": 4.48, "ionic_permittivity": 14.9, "refractive_index": 2.12, "principal_refractive_indices": [2.02, 2.058, 2.266], "birefringence": 0.246, "reflectance_below_the_gap": 0.128, "electronic_polarisability_Å3_per_formula_unit": 10.1, "static_permittivity_tensor": [[15.5, 0, -10.7], [0, 11.6, -0.3], [-10.7, -0.3, 30.9]], "electronic_permittivity_tensor": [[4.25, 0, -0.14], [0, 4.14, -0.23], [-0.14, -0.23, 5.06]], "born_charges_e": [{"site": "Mg", "mean": 2.25, "tensor": [[2.47, 0.08, -0.07], [0.12, 2.26, 0.1], [0.14, 0.2, 2.03]]}, {"site": "Mn1", "mean": 4.72, "tensor": [[4.2, 0.38, -0.61], [0.01, 3.87, -0.95], [1.03, -1.25, 6.09]]}, {"site": "Mn2", "mean": 4.66, "tensor": [[3.75, -0.19, -0.74], [0.54, 4.23, -0.59], [-1.4, 0.04, 6.01]]}, {"site": "Si", "mean": 3.82, "tensor": [[3.78, -0.43, 1.07], [-0.81, 3.87, 0.69], [-0.64, -0.2, 3.79]]}, {"site": "O1", "mean": -1.98, "tensor": [[-2.29, 0.35, 0.54], [0.33, -1.85, -0.51], [0.68, -0.44, -1.81]]}, {"site": "O2", "mean": -2.53, "tensor": [[-1.57, -0.08, 0.75], [-0.08, -1.56, 1.37], [0.73, 1.35, -4.47]]}, {"site": "O3", "mean": -2.09, "tensor": [[-1.53, -0.13, -0.19], [0.08, -3.01, -1.05], [0.08, -0.9, -1.72]]}, {"site": "O4", "mean": -2.03, "tensor": [[-2.0, 0.74, -0.5], [0.64, -2.14, 0.63], [-0.34, 0.74, -1.95]]}, {"site": "O5", "mean": -2.12, "tensor": [[-2.84, -0.64, -0.93], [-0.57, -1.61, -0.45], [-0.45, -0.16, -1.93]]}], "infrared_active_frequencies_cm-1": [75, 191, 218, 240, 293, 311, 329, 341, 372, 385, 397, 407, 430, 473, 517, 526, 577, 593, 601, 625, 816, 870, 888, 910], "permittivity_that_each_adds": [7.89, 0.46, 0.06, 0.46, 0.08, 0.28, 0.66, 0.3, 0.01, 0.07, 0.32, 0.59, 0.2, 0.44, 0.44, 0.42, 0.01, 0.48, 0.16, 0.63, 0.28, 0.25, 0.2, 0.2], "other_optical_frequencies_cm-1": [119, 159, 217, 241, 288, 321, 342, 356, 393, 400, 427, 483, 540, 570, 589, 601, 747, 853, 891, 933, 971], "highest_polar_longitudinal_frequency_cm-1": 1032}, "ground_state": {"method": "r²SCAN+U", "program": "dft", "energy_above_hull_meV_per_atom": 62, "magnetic_order": "antiferromagnetic"}, "notes_on_the_results": {"notes": ["Of the 14.9 that the ions add to the mean permittivity, 7.89 comes from the vibration at 75 cm⁻¹ (kinetic energy 76% Mg and 15% O). The polar vibrations' mean frequency, weighted by what each adds and taken over inverse squares, is 102 cm⁻¹.", "The lowest optical vibration's kinetic energy is 76% Mg and 15% O, and the highest one's 66% O and 34% Si.", "The structure's symmetry forbids piezoelectricity.", "For comparison, the crystal was relaxed again and calculated wholly in PBEsol, with a U of 3.9 eV on Mn. Its volume there is 0.2% smaller. Its gap on the k-mesh is then 1.55 eV. That gives a mean electronic permittivity of 5.47 and no firm static one, with the lowest vibration at 38 cm⁻¹. That relaxation, and any run in PBEsol with phonons or Berry phases, count in this record's times, but not in its values."]}, "run_times": {"this_property": ["r²SCAN+U finite-difference Γ-point phonons with their ground state (32 atoms, 48 k-points, spin-polarised): 22 min on 16 vCPUs (Intel Xeon).", "r²SCAN+U single point with Berry-phase polarisation, 49 runs (32 atoms, 100 k-points, spin-polarised): 27 s to 1.7 min each on 16 vCPUs, summing to 50 min.", "HSE06 single point (32 atoms, 18 k-points, spin-polarised): 24 s on 16 vCPUs (AMD EPYC).", "HSE06 DFPT permittivity and Born charges with their ground state (32 atoms, 18 k-points, further k-points of its own for the field's response, spin-polarised): 16 min on 32 vCPUs (Intel Xeon).", "PBEsol+U single point, 2 runs (32 atoms, spin-polarised): 7 s (40 k-points) and 21 s (120 k-points) on 16 vCPUs (AMD EPYC).", "PBEsol+U relaxation (32 atoms, 40 k-points, spin-polarised, 6 steps): 22 s on 16 vCPUs (AMD EPYC).", "PBEsol+U single point with band energies, 3 runs (32 atoms, 120 k-points, spin-polarised): from 27 s (bands at 71 k-points) to 47 s (bands at 125 k-points) on 16 vCPUs, summing to 1.7 min.", "PBEsol+U DFPT Γ-point phonons, permittivity and Born charges with their ground state (32 atoms, 48 k-points, further k-points of its own for the field's response, spin-polarised): 5.2 min on 16 vCPUs (Intel Xeon).", "PBEsol+U DFPT Γ-point phonons with their ground state (32 atoms, 192 k-points, spin-polarised): 20 min on 16 vCPUs (Intel Xeon).", "Together these used 36 vCPU-hours."]}}